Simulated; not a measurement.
{"formula": "LaIr5", "space_group": "P6/mmm", "property": "electron–phonon coupling and superconductivity", "method": {"name": "An attempt at harmonic phonons and their coupling to the electrons by linear response in r²SCAN, without spin–orbit coupling", "program": "dft", "known_error": "In our tests, several metals that have been made had an imaginary phonon in PBEsol, and of the 48 that didn't, three had one in r²SCAN."}, "notes": ["The remaining notes are on the crystal's structure and ground state.", "A real form can lie above another if it is made at high pressure or temperature. DFT can also misrank two forms, as r²SCAN puts rutile above anatase, and hcp Co above bcc."], "caution": "The crystal's structure or ground state is in some doubt; see the notes after the results.", "values": {"electron_phonon_coupling_lambda": null, "superconducting_temperature_K": null}, "structure": {"cell": {"a": 5.353, "c": 4.303}, "sites": [["La", "1a", 0, 0, 0], ["Ir", "2c", "1/3", "2/3", 0], ["Ir", "3g", 0.5, 0, 0.5]], "relaxed_in": "r²SCAN", "starting_structure": "a measured one from the Crystallography Open Database"}, "ground_state": {"method": "r²SCAN", "program": "dft", "energy_above_hull_meV_per_atom": 81, "magnetic_order": "none"}, "notes_on_the_results": {"notes": ["No value is given. In r²SCAN it has an imaginary harmonic phonon, of 10.6i meV at q = (0, 0, 0.33) in the reciprocal axes of the cell that is given. The crystal may distort, or be held by its atoms' own motion, or the functional may be wrong. Over the two modes of that frequency, Ir has 100% of the atoms' mean square displacement. That displacement is 77% in the plane of a and b and 23% along c. Of the mean square motion between Ir and its nearest neighbours (Ir), 3% is along the bonds and the rest across them. Spin–orbit coupling is left out, which may matter with Ir.", "The remaining notes are on the crystal's structure and ground state.", "Another structure of this formula, one built by analogy with a form of LaCo₅, in space group Imma, lies 79 meV per atom below the crystal."]}, "run_times": {"this_property": ["r²SCAN single point, 2 runs (6 atoms): 6 s (150 k-points) and 10 s (972 k-points) on 4 vCPUs (AMD EPYC).", "r²SCAN relaxation (6 atoms, 441 k-points, 3 steps): 9 s on 4 vCPUs (AMD EPYC).", "r²SCAN DFPT electron–phonon coupling with its ground state, Boltzmann resistivity and Eliashberg equations, stopped early after an imaginary phonon (6 atoms, 9×9×9 k-mesh, 3×3×3 q-mesh): 2.7 min on 60 vCPUs (Intel Xeon).", "Together these used 2.8 vCPU-hours."]}}